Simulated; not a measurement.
{"formula": "TlSc(SeO4)2", "space_group": "C2/m", "property": "band gap", "method": {"name": "HSE06, without phonons or spin–orbit coupling, but for the values that name the coupling", "program": "dft", "known_error": "In our tests on crystals other than halides to which it gave 4 to 6 eV, HSE06 missed 14 measured band gaps by 0.4 eV on average, nearly always too narrow, and 28 edges of absorption by as much, either way."}, "notes": ["The change that spin–orbit coupling makes to the gap is from HSE06 made self-consistent with it.", "Coordinates of k are in the reciprocal axes of the conventional cell."], "structure": {"cell": {"a": 8.709, "b": 5.572, "c": 8.301, "beta": 94.68}, "sites": [["Tl", "2a", 0, 0, 0], ["Sc", "2c", 0, 0, 0.5], ["Se", "4i", 0.3717, 0, 0.7049], ["O", "4i", 0.2346, 0, 0.5566], ["O", "4i", 0.3119, 0, 0.8841], ["O", "8j", 0.0195, 0.2607, 0.3188]], "relaxed_in": "r²SCAN", "starting_structure": "a calculated one from the Alexandria database"}, "values": {"band_gap_eV": 5.1, "gap_type": "indirect", "valence_top_at": "zone-boundary point k = (0.5, 0.5, −0.5)", "conduction_bottom_at": "zone-boundary point k = (1, 0, −0.5)", "least_direct_gap_eV": 5.27, "least_direct_gap_at": "zone-boundary point k = (1, 0, −0.5)", "band_gap_with_spin_orbit_eV": 5.08, "least_direct_gap_with_spin_orbit_eV": 5.24}, "ground_state": {"method": "r²SCAN", "program": "dft", "energy_above_hull_meV_per_atom": 0, "band_gap_eV": 4.05, "band_gap_with_spin_orbit_eV": 4.04, "magnetic_order": "none"}, "run_times": {"this_property": ["HSE06 single point with band energies, 2 runs (12 atoms): 9 s (18 k-points, bands at 1 k-point) and 33 s (30 k-points, bands at 6 k-points) on 16 vCPUs (Intel Xeon).", "HSE06+SOC single point with band energies (12 atoms, 18 k-points, bands at 1 k-point): 56 s on 16 vCPUs (Intel Xeon).", "Together these used 26 vCPU-minutes."]}}